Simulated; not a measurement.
{"formula": "La5CoAg", "space_group": "C2/c", "property": "orbital make-up of the electronic states", "method": {"name": "r²SCAN, with Löwdin's projections of the states", "program": "our DFT code", "known_error": "In our tests on 61 crystals, our DFT code and VASP agreed within 0.05 eV on a centre and 1 point on a share nine times in ten, but another choice of orbitals often changes a share by 10 to 60% of itself, and typically moves a centre by 0.1 eV, or by 0.3 for an early metal's d and 0.7 for a metal's p."}, "notes": ["Our DFT code projects the states on free atoms' orbitals, made orthogonal by Löwdin's method, and our own script averages over energy, so counts and shares are approximate.", "A shell's centre is the mean energy of the middle 80% of its filled states, over all its element's atoms, and its marks are the means around their 10% and 90% points. Its count includes its share of the bonds, so a formally empty shell has one too.", "Energies are from the Fermi level, and states are counted down to −12 eV, or −17 for La 5d. A shell may have gaps between its marks, so its centre is a mean and needn't be a level. Weight in a distant band can pull a mark far out, and the centre too.", "Densities of states are of both spins, and are converged to about 5%, except beside narrow peaks and in dips. Those at the Fermi level are averaged over about 0.1 eV, so beside a steep edge they take in its tail.", "The rest of the states lies in shells that aren't named, such as most elements' outer s, or in no orbital, as between the atoms. Most metals' empty p shells aren't projected on, so their neighbours' counts and shares take in part of that weight.", "The d shell of La is wide enough to take in part of the neighbours' states, so its weight in the filled states and at the Fermi level can be too high.", "The f shell of La is empty in the free atom, so its count is mixed in from other states, and its weight in the filled states and at the Fermi level depends much on the projection.", "The remaining notes are on the crystal's structure and ground state.", "r²SCAN puts the magnetic metals Cr, Fe and Co too low in energy beside many of their compounds, so one that has been made can seem unstable, most of all where that element is among its competing phases."], "structure": {"cell": {"a": 10.264, "b": 7.221, "c": 12.026, "beta": 106.98}, "sites": [["La", "4e", 0, 0.0386, 0.25], ["La", "8f", 0.1101, 0.3008, 0.5489], ["La", "8f", 0.2405, 0.2046, 0.1377], ["Co", "4a", 0, 0, 0], ["Ag", "4e", 0, 0.4641, 0.25]], "relaxed_in": "r²SCAN", "starting_structure": "a calculated one from the Alexandria database"}, "values": {"filled_shells": {"La 5d": {"electrons_per_atom": 2.4, "centre_eV": -1.26, "lower_mark_eV": -2.9, "upper_mark_eV": -0.2}, "La 4f": {"electrons_per_atom": 0.2, "centre_eV": -1.19, "lower_mark_eV": -2.7, "upper_mark_eV": -0.2}, "Co 3d": {"electrons_per_atom": 7.9, "centre_eV": -1.92, "lower_mark_eV": -2.4, "upper_mark_eV": -1.0}, "Ag 4d": {"electrons_per_atom": 9.7, "centre_eV": -4.88, "lower_mark_eV": -5.0, "upper_mark_eV": -4.8}}, "states_at_the_fermi_level_per_eV_per_atom": 0.89, "mean_states_per_eV_per_atom_in_ranges_from_the_fermi_level": {"−1.5 to 0 eV": 1.08, "−0.3 to 0 eV": 1.06, "0 to 0.3 eV": 0.93, "0 to 1.5 eV": 1.35}, "shares_at_the_fermi_level_percent": {"La 5d": 70, "La 4f": 7, "Co 3d": 7, "Ag 4d": 1, "the rest": 15}, "states_at_the_fermi_level_per_eV_per_atom_of_its_element": {"La 5d": 0.87, "La 4f": 0.093, "Co 3d": 0.41, "Ag 4d": 0.056}}, "ground_state": {"method": "r²SCAN", "program": "our DFT code", "energy_above_hull_meV_per_atom": 82, "magnetic_order": "none"}, "notes_on_the_results": {"notes": ["Within 1.5 eV of the Fermi level the density of states, per eV and atom and averaged over about 0.1 eV, is highest (2.12) at the upper end of that range. Within 1.5 eV of the Fermi level it is lowest (0.85) at +0.05 eV."]}, "run_times": {"this_property": ["Our DFT code, r²SCAN single point with density of states (14 atoms, 108 k-points, 864-point k-mesh for the density of states): 2.0 min on 16 vCPUs (Intel Xeon)."]}}